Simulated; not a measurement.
{"step": "SiOC(CH3)(CHC(CH3)(O))* → acac* + Si*", "abbreviations": {"acac": "acetylacetonate, C5H7O2"}, "face": "Ir(211)", "about": "Part of a network of reactions for the thermal atomic layer deposition of Ir on itself. The slab was cut from the crystal at rev-vdW-DF2's lattice (a = 3.859 Å), and is 8.5 Å thick, with its lowest 50% of atoms held. It has (111) terraces three atoms wide, between (100) steps. In rev-vdW-DF2's tests of this slab with Cl, CO and an adatom, a finer k-mesh than the energies' moved an energy of adsorption by up to 0.008 eV (0.4%), a wider cell (where the site was the same) by 0.009 eV (0.5%), and more held layers by 0.02 eV (1.2%), where the percentages are of those energies' mean size.", "method": "Plane-wave PAW DFT in our DFT code. rev-vdW-DF2 made the structures and vibrations, from starts that learned potentials proposed, and r²SCAN+rVV10, optB88-vdW and RPBE are single points on those structures. optB88-vdW is close kin to rev-vdW-DF2, so their agreement shows little, and RPBE has no dispersion, so it binds large fragments too weakly. A star marks what is adsorbed. Each fragment is alone in its cell on a clean face, where a film that grows is crowded and rough. Energies are electronic, with no zero-point energy unless they say so. The slab is Ir72, with its lowest 36 atoms held, in a cell of 1.09 nm² by 25 Å, with a dipole correction. Its k-mesh is 2×2 shifted for structures and 3×3 shifted for energies, which are extrapolated from a Gaussian smearing of 0.2 eV. Each energy had a search for lower electronic states. rev-vdW-DF2's also tested for a magnet, and the other methods have spin only where it found one. Wavenumbers are with the slab held still, so by the reduced mass the stretch of a bond to one of its atoms is too low, by up to about half where that atom is much the lighter. Reactants and products are each at their lowest found, and apart, from runs that aren't among those timed here. Atoms count as bonded within 1.22 times the sum of their covalent radii plus 0.1 Å, and hollows of different stacking aren't told apart.", "search": "The learned potential PET-MAD began 18 scans and 40 guesses with the bonds half made, and refined the lowest, which it also tried at 24 other places. Another learned potential climbed from 32 copies of the lowest tops. DFT tried 1 of the lowest paths, and a lower one may exist. Moves between sites and conformers are taken to be faster than the step. One calculator jumped between all these structures, which is the likely cause of any warning on its trajectory's energy.", "known_errors": ["Against 15 barriers of small molecules on Ru, Rh, Ir and NiAl, derived from measurements (three are those of functionals that match molecular beams, one of them RPBE), the mean absolute error was 0.41 eV (46% of the mean size) in rev-vdW-DF2, 0.50 (55%) in r²SCAN+rVV10, 0.35 (39%) in optB88-vdW and 0.16 (18%) in RPBE. On average rev-vdW-DF2 put the 7 from the gas 0.56 eV (77%) too low, the 5 splittings on the surface 0.29 eV (31%) too low and the 3 recombinations 0.28 eV (22%) too high. In rev-vdW-DF2, 29 differences between them of over 0.2 eV (0.87 on average) were 58% off, and 86% had the right sign. So rev-vdW-DF2 missed our pass mark (0.2 eV and 25%, with differences under 50% off and 85% right in sign). RPBE met it. Trends between faces are barely tested. No measured case had a halogen, a precursor or a large ligand, or was on Mo or a silicide.", "A random 162 steps were searched again on PET-MAD alone, about three times as hard and from another seed. In rev-vdW-DF2 its top was over 0.1 eV lower (about 14% of a typical barrier) in 24, and that much higher in 11. Only 10 of the lower ones were converged saddles that lead to the products, and those were at most 0.5 eV lower.", "As a test of the program alone, VASP made r²SCAN+rVV10 single points on the same structures for 1099 steps of smaller fragments without spin. Its barriers differed from our DFT code's by a mean 0.004 eV (0.6% of their mean size), and by at most 0.03."], "outcome": "On the lowest proposed path DFT found no saddle, and its products relaxed straight back to the reactants. The path may rise further, so the barrier is a lower bound for it. The top is no stationary point: DFT relaxed it with its reacting coordinates held where PET-MAD's path was highest, and with springs on any other bond within the adsorbate that was about to part.", "top_above_the_reactants_eV": {"r²SCAN+rVV10": 1.48, "optB88-vdW": 1.32, "RPBE": 1.28}, "reaction_energy_eV": {"rev-vdW-DF2": 0.21, "r²SCAN+rVV10": 0.31, "optB88-vdW": 0.21, "RPBE": -0.11, "range": "0.42 eV, 200% of their mean size (0.10 eV without RPBE)", "signs": "differ, but only by RPBE's"}, "rates": {"about": "By transition-state theory, at kT/h over the highest in free energy of the top and the two sides, with no tunnelling, diffusion or count of equivalent paths. Where two fragments meet, a constant is per site, and is to be multiplied by both coverages. The adsorbate's atoms vibrate harmonically on a rigid slab, with imaginary modes and those under 50 cm⁻¹ raised to that, which understates the entropy of what is loosely bound.", "°C": [200, 300, 400], "forward": {"rev-vdW-DF2_zero_point_change_to_the_top_eV": -0.05, "rev-vdW-DF2_prefactor_over_the_top_at_300_°C_per_s": "1.5e+13", "log10_rate_constant_per_s": {"rev-vdW-DF2": [-0.3, 2.1, 3.8], "r²SCAN+rVV10": [-2.1, 0.6, 2.5], "optB88-vdW": [-0.4, 2.1, 3.7], "RPBE": [0.0, 2.3, 4.0], "range": [2.1, 1.7, 1.5], "range_without_RPBE": [1.8, 1.5, 1.3]}}, "backward": {"rev-vdW-DF2_zero_point_change_to_the_top_eV": -0.03, "rev-vdW-DF2_prefactor_over_the_top_at_300_°C_per_s": "1.1e+12", "log10_rate_constant_per_s": {"rev-vdW-DF2": [0.7, 2.7, 4.1], "r²SCAN+rVV10": [-0.1, 2.0, 3.5], "optB88-vdW": [0.6, 2.6, 4.0], "RPBE": [-2.5, 0.0, 1.8], "range": [3.2, 2.7, 2.3], "range_without_RPBE": [0.8, 0.7, 0.6]}}}, "in_rev-vdW-DF2": {"apart": {"SiOC(CH3)(CHC(CH3)(O))*": "C to 1 Ir (×3); O to 1 Ir; Si to 5 Ir", "acac*": "C to 1 Ir (×2); O to 1 Ir (×2)", "Si*": "Si to 5 Ir"}, "along_the_path": {"before": {"eV_against_the_top_on_the_structures_mesh": -0.02, "parting_O14–Si15_Å": 2.54, "bonded": "O to 1 Ir (×2); C to 1 Ir (×2); Si to 4 Ir"}, "top": {"eV_against_the_top_on_the_structures_mesh": 0.0, "parting_O14–Si15_Å": 2.11, "bonded": "C to 1 Ir (×3); O to 1 Ir (×2); Si to 5 Ir"}}, "at_the_top": {"bonds_to_the_slab_Å": {"C5–Ir(s)": [2.43], "O6–Ir(s)": [2.1], "C7–Ir(s)": [2.17], "C9–Ir(s)": [2.27], "O14–Ir(s)": [2.08], "Si15–Ir(s)": [2.41, 2.43, 2.44, 2.47, 2.92]}, "own_bonds_Å": {"C1–C5": 1.5, "C5–O6": 1.32, "C5–C7": 1.44, "C7–C9": 1.52, "C9–C10": 1.51, "C9–O14": 1.43, "O14–Si15": 2.11}, "bader_charge_e": 0.22, "bader_charges_e": {"C1": 0.03, "C5": 0.63, "O6": -1.01, "C7": -0.1, "C9": 0.39, "C10": 0.03, "O14": -1.08, "Si15": 1.12}, "work_function_eV": {"clean": 5.53, "with_it": 4.67}, "d_band_centre_of_the_bonded_atoms_when_clean_eV": -2.05, "largest_move_of_a_slab_atom_Å": 0.23, "wavenumbers_cm-1": "52 74 122 149 170 176 188 220 232 255 259 295 307 330 387 426 460 534 556 603 738 842 884 892 973 990 1004 1059 1121 1162 1294 1341 1343 1368 1409 1416 1422 1433 2910 2931 2992 2999 3011 3032 3042", "structure_Å": "C1 0.00 0.00 2.88; H2 0.59 0.75 2.33; H3 -1.02 0.38 3.04; H4 0.49 -0.16 3.86; C5 -0.01 -1.29 2.13; O6 1.15 -1.76 1.73; C7 -1.15 -2.16 2.02; H8 -2.04 -1.97 2.64; C9 -0.79 -3.62 1.77; C10 -0.18 -4.41 2.90; H11 0.71 -3.91 3.30; H12 -0.93 -4.51 3.71; H13 0.09 -5.42 2.56; O14 -1.94 -4.26 1.24; Si15 -3.19 -5.84 0.59; Ir(s) -1.32 -1.23 0.08; Ir(s) 0.77 -3.13 0.20; Ir(s) -1.61 -3.79 -0.76; Ir(s) -4.07 -4.64 -1.35; Ir(s) -1.90 -6.41 -1.37; Ir(s) -5.53 -6.43 0.05; Ir(s) -3.38 -8.20 0.05"}}, "run_times": ["a search for a fragment's poses with the learned potential PET-MAD (87 atoms): 755 s on 16 vCPUs (AMD EPYC).", "a search for a step's saddles with the learned potential PET-MAD (87 atoms): 1,021 s on 16 vCPUs (AMD EPYC).", "rev-vdW-DF2 search for a saddle and its ends in our DFT code, with the learned potential PET-MAD choosing the steps, 2 runs (87 atoms): 393 to 1,160 s each on 16 vCPUs (Intel Xeon).", "rev-vdW-DF2 relaxation of a slab in our DFT code (72 atoms): 37 s on 16 vCPUs (AMD EPYC).", "rev-vdW-DF2 single point on a slab in our DFT code, with a search for lower electronic states, 3 runs (72 to 87 atoms): 23 to 806 s each on 16 vCPUs (AMD EPYC, Intel Xeon).", "r²SCAN+rVV10 single point on a slab in our DFT code, with a search for lower electronic states, 2 runs (72 to 87 atoms): 120 to 1,342 s each on 16 vCPUs (AMD EPYC, Intel Xeon).", "optB88-vdW single point on a slab in our DFT code, with a search for lower electronic states, 2 runs (72 to 87 atoms): 48 to 74 s each on 16 vCPUs (AMD EPYC).", "RPBE single point on a slab in our DFT code, with a search for lower electronic states, 2 runs (72 to 87 atoms): 37 to 200 s each on 16 vCPUs (AMD EPYC, Intel Xeon).", "searches for saddles and their ends with a learned potential, and not DFT (87 atoms): 21 s on one shared H100.", "rev-vdW-DF2 force constants of an adsorbate by finite differences in our DFT code, 3 runs (87 atoms): 654 to 1,863 s each on 16 vCPUs (AMD EPYC, Intel Xeon)."]}